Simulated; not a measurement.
{"subject": "a clean grain boundary", "material": "W (bcc)", "boundary": "Σ3 (552)/(112)[1-10] asymmetric tilt boundary", "method": "Plane-wave PAW DFT in our DFT code, at 0 K, without vibrations or spin–orbit coupling. The cell is a periodic bicrystal of 63 atoms, with two equivalent boundaries about 14 Å apart. r²SCAN relaxed its atoms (to 0.01 eV/Å, from a shaken start in place of the program's test for saddles) and its third vector, with the other two held at r²SCAN's bulk lattice. The boundary's energy is the bicrystal's excess over the perfect crystal, on the same k-points in the plane. The work of separation is the energy to part one boundary into two faces in the same repeat, so it has no plastic work and no larger reconstruction. The faces are as the cut leaves them, and may keep part of the boundary. r²SCAN relaxed the faces on a coarser mesh, and their energy is on the bicrystal's. The values in PBEsol and RPBE are single points on r²SCAN's structures, scaled evenly to each method's own bulk volume. The bicrystal's mesh has 96 k-points, a Gaussian smearing of 0.15 eV is extrapolated to none, and the smooth cutoff's middle is 450 eV in r²SCAN, 450 eV in PBEsol and 450 eV in RPBE. The search for lower electronic states was on for these energies.", "search": "Potentials only proposed the structures. 1,172 trials, many with annealing, varied the grains' slide and the boundary's number of atoms, in repeats of up to 2 coincidence cells. Most ran on the learned potential NEP89, and the learned potential PET-MAD ranked the best. The first two searches, which were independent, ended on the same energy. r²SCAN relaxed 4 candidates, and this is the lowest that ended soundly, or the simplest within 0.003 J/m² plus 0.7% of it. The cut is the weakest that the potential found among 41 flat and wavy ones.", "lab_check": "This sort missed its lab check, of clean boundaries in metals. The median of three of our higher-energy boundaries stood for a polycrystal. The energies were measured hot, and ours are at 0 K. Works of separation are unchecked.", "our_tests": "These are of samples from all our crystals. Of 62 boundaries searched again, about three times as long and from other seeds, 4 fell by 3 to 5% in energy and no other by over 1%. In 30, grains 1.7 times as thick changed the energy by 1.3% on average (at most 6.5%), and the excess volume by 0.03 Å (10% of its mean). Relaxing 13 again, with no symmetry and the program's own tolerances and test for saddles, left 12 within 0.5%, while one grain of the other transformed. On six, VASP's r²SCAN was within 3% of our DFT code's in the work of separation, and in the energy within 4%, or 0.003 J/m² for a twin of 0.02.", "geometry": {"disorientation_deg": 60.0, "lower_grain's_directions": {"x": "[1-10]", "y": "[11-5]"}, "r²SCAN_lattice_constants_A": [3.169, 3.169, 3.169], "in_series": ["the misorientation of the (111) twin, on other planes through [1-10], at 19.5° (the plane's inclination to (111))"]}, "boundary_energy_J_m2": {"r²SCAN": 2.444, "PBEsol": 2.316, "RPBE": 2.151}, "work_of_separation_J_m2": {"r²SCAN": 5.18, "PBEsol": 5.4, "RPBE": 4.52}, "agreement": "The methods agree on the sign of the boundary's energy, and span 12% of r²SCAN's value. The methods agree on the sign of the work of separation, and span 17% of r²SCAN's value.", "r²SCAN_form": {"about": "A bond joins atoms within 3.83 Å. An atom is disturbed if its nearest shells, of twelve or more atoms, lie, as a root mean square, over a tenth of the shortest bond from their places in either grain. A hole's radius is the distance from its middle to the nearest nucleus. Counts are for one boundary.", "excess_volume_A3_per_A2": 0.3, "repeat_in_coincidence_cells": 1, "repeat's_area_A2": 36.9, "the_boundary's_plane_is": "no mirror or glide plane", "disturbed_atoms_per_nm2": 32.5, "net_bonds_missing_per_nm2": 21.7, "bonds_cut_in_separation_per_nm2": 54.2, "shortest_distances_A": {"bicrystal": {"W–W": 2.49}, "bulk": {"W–W": 2.74}}, "roomiest_hole's_radius_A": {"bicrystal": 2.17, "bulk": 1.77}}, "r²SCAN_sites": {"about": "The 12 most disturbed of the boundary's unlike sites, and then the bulk's.", "columns": ["element", "height_over_the_boundary_A", "in_each_repeat", "bonds", "shortest_bond_A", "mean_bond_A", "voronoi_volume_A3", "bader_charge_e"], "rows": [["W", 0.16, 1, 11, 2.5, 2.8, 15.7, -0.21], ["W", -0.96, 1, 11, 2.49, 2.82, 16.0, -0.22], ["W", 1.37, 1, 11, 2.49, 2.81, 15.9, -0.2], ["W", -0.22, 1, 14, 2.83, 3.04, 19.0, 0.2], ["W", -2.2, 1, 12, 2.5, 2.86, 15.9, -0.14], ["W", 1.11, 1, 14, 2.74, 3.0, 18.0, 0.15], ["W", -1.58, 1, 14, 2.74, 2.96, 17.1, 0.12], ["W", -1.24, 1, 13, 2.67, 2.96, 17.4, 0.02], ["W", 1.24, 1, 13, 2.65, 2.95, 17.2, 0.01], ["W", 2.53, 1, 13, 2.56, 2.9, 16.0, -0.05], ["W", -2.54, 1, 13, 2.67, 2.95, 17.2, 0.04], ["W", 2.53, 1, 13, 2.7, 2.94, 17.2, 0.03], ["W", "bulk", null, 14, 2.74, 2.93, 15.9, 0.0]]}, "r²SCAN_other_forms": [{"repeat_in_coincidence_cells": 2, "boundary_energy_J_m2": 2.541, "excess_volume_A3_per_A2": 0.3}, {"repeat_in_coincidence_cells": 1, "boundary_energy_J_m2": 2.71, "excess_volume_A3_per_A2": 0.3}], "r²SCAN_structure": {"about": "The relaxed bicrystal, in Cartesian Å. One boundary lies at z = 13.89, and the other at about -1.", "cell": [[4.482, 0.0, 0.0], [0.0, 8.233, 0.0], [2.241, -0.439, 27.778]], "atoms": ["W 3.36 1.55 0.15", "W 1.12 0.01 0.48", "W 3.36 6.67 1.10", "W 1.12 5.19 1.45", "W 3.36 3.67 1.86", "W 1.12 2.13 2.32", "W 3.36 0.62 2.72", "W 1.12 7.32 3.15", "W 3.36 5.79 3.62", "W 1.12 4.27 4.02", "W 3.36 2.75 4.45", "W 1.12 1.22 4.89", "W 3.36 7.93 5.33", "W 1.12 6.40 5.75", "W 3.36 4.88 6.19", "W 1.12 3.36 6.61", "W 3.36 1.83 7.04", "W 1.12 0.30 7.47", "W 3.36 7.02 7.90", "W 1.12 5.49 8.35", "W 3.36 3.96 8.77", "W 1.12 2.44 9.18", "W 3.36 0.91 9.64", "W 1.12 7.61 10.07", "W 3.36 6.10 10.47", "W 1.12 4.56 10.94", "W 3.36 3.04 11.35", "W 1.12 1.56 11.69", "W 3.36 -0.01 12.31", "W 1.12 6.68 12.65", "W 3.36 5.20 12.93", "W 1.12 3.58 13.67", "W 5.60 0.73 14.05", "W 3.36 7.14 15.00", "W 3.36 1.64 15.13", "W 3.36 4.32 15.26", "W 5.60 2.55 16.40", "W 5.60 5.29 16.42", "W 5.60 -0.25 16.42", "W 3.36 6.19 17.68", "W 3.36 0.70 17.70", "W 3.36 3.44 17.73", "W 5.60 1.61 18.98", "W 5.60 4.37 18.99", "W 5.60 7.11 19.00", "W 3.36 5.28 20.28", "W 3.36 -0.22 20.29", "W 3.36 2.52 20.30", "W 5.60 0.69 21.58", "W 5.60 3.43 21.58", "W 5.60 6.18 21.59", "W 3.36 4.36 22.84", "W 3.36 7.09 22.88", "W 3.36 1.60 22.89", "W 5.60 -0.19 24.15", "W 5.60 2.50 24.16", "W 5.60 5.25 24.17", "W 3.36 3.47 25.31", "W 3.36 6.15 25.45", "W 3.36 0.66 25.57", "W 5.60 7.07 26.52", "W 5.60 4.22 26.91", "W 3.36 2.60 27.64"]}, "run_times": ["search for the boundary's low forms, on the learned potential NEP89 (in LAMMPS) and the learned potential PET-MAD, 2 runs: 380 to 449 s each on 16 vCPUs (AMD EPYC).", "r²SCAN relaxation of the bulk, in our DFT code (1 atoms): 18 s on 16 vCPUs (AMD EPYC).", "r²SCAN relaxation of one form of the boundary, with single points of it and of the perfect crystal, in our DFT code, 4 runs (61 to 126 atoms): 174 to 454 s each on 16 vCPUs (AMD EPYC).", "r²SCAN single points of the bicrystal and the perfect crystal, in our DFT code, 2 runs (62 to 63 atoms): 513 to 1,357 s each on 16 vCPUs (AMD EPYC).", "search for the weakest cut, on the learned potential PET-MAD (63 atoms): 68 s on 16 vCPUs (AMD EPYC).", "r²SCAN relaxation and single point of the cleaved cell, in our DFT code (63 atoms): 639 s on 16 vCPUs (AMD EPYC).", "PBEsol relaxation of the bulk, in our DFT code (1 atoms): 13 s on 16 vCPUs (AMD EPYC).", "PBEsol single points of the bicrystal and the perfect crystal, in our DFT code (63 atoms): 738 s on 16 vCPUs (AMD EPYC).", "PBEsol single point of the cleaved cell, in our DFT code (63 atoms): 260 s on 16 vCPUs (AMD EPYC).", "RPBE relaxation of the bulk, in our DFT code (1 atoms): 14 s on 16 vCPUs (AMD EPYC).", "RPBE single points of the bicrystal and the perfect crystal, in our DFT code (63 atoms): 759 s on 16 vCPUs (AMD EPYC).", "RPBE single point of the cleaved cell, in our DFT code (63 atoms): 258 s on 16 vCPUs (AMD EPYC).", "r²SCAN single points of the bicrystal and the perfect crystal, in our DFT code (126 atoms): 1,060 s on 32 vCPUs (AMD EPYC)."]}